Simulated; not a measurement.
{"formula": "Ba2SnTe3", "space_group": "C2/c", "property": "Seebeck coefficient against doping and temperature", "of": {"carriers": "electrons"}, "method": {"name": "Boltzmann equation at a constant relaxation time, on HSE06's bands with spin–orbit coupling, as our own script fitted them to its levels and r²SCAN's", "program": "The DFT code and BoltzTraP2 26.3.1", "known_error": "In our only tests with gaps over 1 eV in r²SCAN, on three oxides and TiCoSb, whose gaps reach 2.2 eV, it fell short of all 14 measured coefficients, typically by a third."}, "notes": ["BoltzTraP2 interpolated the bands from 720 k-points that symmetry leaves distinct, and misses further points near the edges by about 2 meV.", "Each mass is that of one parabolic band with as many electrons and the same conductivity or Seebeck coefficient.", "While one sign of carrier conducts, the coefficient depends on how the relaxation time changes with energy, and not on its length. The second set of values has scattering in proportion to the density of states, which in doped crystals missed measurements by more, nearly always falling short, and sometimes had the wrong sign.", "The highest power factor is sought among the dopings of 10¹⁷ to 10²¹ per cm³ that give the coefficient the carriers' own sign, and leave the Fermi level within 0.5 eV of the gap.", "Doping only moves the Fermi level in the static crystal's bands, which is crude at 10²¹ per cm³. Phonon drag and polarons are left out, and whether the crystal can be so doped or so heated isn't calculated.", "The remaining notes are on the crystal's structure and ground state.", "The gap in r²SCAN+rVV10 is typically 20 to 30% too narrow, by our tests."], "caution": "Some of these results are doubtful; see the notes after them.", "values": {"net_doping_per_cm3": [1e+18, 1e+19, 1e+20, 1e+21], "seebeck_coefficient_microvolt_per_K": {"300 K": [-524, -328, -147, -45], "600 K": [-620, -423, -232, -83], "900 K": [-677, -479, -284, -114]}, "seebeck_coefficient_with_scattering_by_density_of_states_microvolt_per_K": {"300 K": [-480, -284, -107, -8], "600 K": [-561, -364, -172, -35], "900 K": [-613, -415, -221, -63]}, "seebeck_coefficient_by_axis_microvolt_per_K": {"best conducting": {"300 K": [-523, -326, -143, -40], "600 K": [-612, -414, -223, -74], "900 K": [-666, -468, -273, -102]}, "second": {"300 K": [-532, -337, -164, -64], "600 K": [-659, -462, -274, -123], "900 K": [-731, -533, -338, -163]}, "third": {"300 K": [-598, -412, -287, -57], "600 K": [-734, -536, -332, -99], "900 K": [-748, -549, -347, -132]}}, "conductivity_over_relaxation_time_1e18_per_ohm_m_s": {"300 K": [0.089, 0.88, 8.4, 67], "600 K": [0.08, 0.8, 7.7, 62], "900 K": [0.071, 0.71, 6.9, 57]}, "conductivity_over_relaxation_time_by_axis_1e18_per_ohm_m_s": {"best conducting": {"300 K": [0.24, 2.4, 23, 160], "600 K": [0.21, 2.1, 20, 150], "900 K": [0.18, 1.8, 17, 130]}, "second": {"300 K": [0.02, 0.2, 2.0, 26], "600 K": [0.022, 0.22, 2.2, 27], "900 K": [0.024, 0.24, 2.5, 28]}, "third": {"300 K": [0.0031, 0.031, 0.37, 16], "600 K": [0.0073, 0.074, 0.85, 14], "900 K": [0.01, 0.1, 1.1, 12]}}, "fermi_level_above_the_conduction_band_bottom_eV": {"300 K": [-0.1, -0.04, 0.04, 0.23], "600 K": [-0.25, -0.13, 0.0, 0.22], "900 K": [-0.42, -0.25, -0.06, 0.19]}, "conductivity_mass_in_electron_masses": {"300 K": [0.32, 0.32, 0.34, 0.42], "600 K": [0.35, 0.35, 0.36, 0.45], "900 K": [0.4, 0.4, 0.41, 0.49]}, "seebeck_mass_in_electron_masses": {"300 K": [1.3, 1.3, 1.3, 1.5], "600 K": [1.3, 1.3, 1.4, 1.5], "900 K": [1.4, 1.4, 1.4, 1.4]}, "highest_power_factor_over_relaxation_time_1e10_W_per_m_K2_s": {"300 K": 18, "600 K": 52, "900 K": 82}, "doping_at_that_power_factor_per_cm3": {"300 K": 1e+20, "600 K": 4e+20, "900 K": 5e+20}, "seebeck_coefficient_at_that_power_factor_microvolt_per_K": {"300 K": -123, "600 K": -139, "900 K": -158}, "gap_of_these_bands_eV": 2.14}, "structure": {"cell": {"a": 15.257, "b": 6.917, "c": 9.625, "beta": 108.39}, "sites": [["Ba", "8f", 0.1691, 0.0009, 0.0845], ["Sn", "4e", 0, 0.474, 0.25], ["Te", "4e", 0, 0.0443, 0.25], ["Te", "8f", 0.155, 0.4994, 0.5776]], "relaxed_in": "r²SCAN+rVV10", "starting_structure": "a calculated one from the Alexandria database"}, "ground_state": {"method": "r²SCAN+rVV10", "program": "dft", "energy_above_hull_meV_per_atom": 51, "magnetic_order": "none"}, "notes_on_the_results": {"notes": ["The bands are r²SCAN's, corrected by a fit to HSE06's own levels at 36 k-points. Near the edges the fit misses a point that is left out of it by about 3 meV, on average.", "The bands have a gap of 2.14 eV, against a gap of 1.89 eV in r²SCAN with spin–orbit coupling.", "Within 0.3 eV of their bottom, the conduction bands have minima at the zone-boundary point k = (0.5, 0.5, 0) (2 valleys), at the zone-boundary point k = (1, 0, 0) (one valley, 0.07 eV higher), at Γ (one valley, 0.11 eV higher), at the zone-boundary point k = (0.5, 0.5, 0) (2 valleys, 0.14 eV higher) and further off at other points. Here k is in the reciprocal axes of the conventional cell. Valleys with a barrier of under 15 meV between them count as one.", "The values without an axis are for grains of all orientations side by side. In so low a symmetry the axes are the conductivity's principal ones, which are found anew at each doping and temperature. It can conduct under 5% as well along the third as it does at best, so the coefficient there is of little use."]}, "run_times": {"this_property": ["r²SCAN single point (12 atoms, 30 k-points): 15 s on 4 vCPUs (AMD EPYC).", "r²SCAN single point (12 atoms, 100 k-points): 11 s on 16 vCPUs (AMD EPYC).", "r²SCAN single point with band energies, 2 runs (12 atoms, 30 k-points): 15 s (bands at 67 k-points) and 25 s (bands at 56 k-points) on 16 vCPUs.", "r²SCAN single point with band energies (12 atoms, 30 k-points, bands at 17 k-points): 22 s on 4 vCPUs (AMD EPYC).", "r²SCAN+SOC single point with band energies, 14 runs (12 atoms, 30 k-points): from 18 s (bands at 31 k-points) to 2.1 min (bands at 87 k-points) on 16 vCPUs, summing to 13 min.", "Gaussian-process model of a hybrid's correction to the bands, 3 runs: 4 to 5 s each on 4 vCPUs (AMD EPYC), summing to 14 s.", "HSE06+SOC single point with band energies, 4 runs (12 atoms, 12 k-points, light settings): from 78 s (bands at 9 k-points) to 2.1 min (bands at 6 k-points) on 32 vCPUs (Intel Xeon), summing to 7.0 min.", "BoltzTraP2, band interpolation and Boltzmann transport (12 atoms, 16 bands, 720 irreducible k-points): 24 s on 4 vCPUs (AMD EPYC).", "BoltzTraP2, band interpolation and search for valleys (12 atoms, 16 bands, 720 irreducible k-points): 17 s on 4 vCPUs (AMD EPYC).", "Together these used 7.4 vCPU-hours."]}}